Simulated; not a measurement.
{"material": "amorphous SiO₂/largely crystalline HfO₂ with an oxide layer of Tb", "family": "dipole layers between amorphous silica and largely crystalline hafnia", "design": {"dopant": "Tb", "codopant": null, "share": 50}, "added_cations_1e14_per_cm2": {"Tb": 7.26}, "method": "Learned potentials made this structure. NEP89 quenched the two films, and PET-MAD relaxed them, and then, with every mass set to 25 u, melted the middle of the stack at 5000 K, held it at 3200 K for 4.5 ps, cooled it to 1400 K in 9 ps and then to 100 K, and relaxed it. r²SCAN in our DFT code at 500 eV (PAW, Γ point, dipole correction) then relaxed it for up to 12 steps, towards 0.12 eV/Å. Atoms tagged 0 stayed where the potentials put them, and those tagged 2 moved as one body. The undoped stacks' and crystalline oxides' values were calculated beforehand in our DFT code, with the same PAW files. A threshold shift is the vacuum step of a blank, which is the same stack with a layer of HfO₂, less this stack's. The learned potential is poor for open 4f shells, so it melted Y in place of Tb, and only the DFT relaxation tells the two apart. There Tb is trivalent, with its 4f electrons held in the core, so their levels are left out of the gap.", "check_against_measurements": "This method missed its check: for six elements, differences between mean shifts were 0.32 V off, where 0.25 was allowed and predicting no change gives 0.44. That supports a large change's direction, and not its size. The other quantities are unchecked. No measured shift was compared for Tb.", "limits": "There is no silicon channel, gate metal or fixed charge, and the layer was put at the interface by hand. The potentials have no explicit long-range electrostatics. PET-MAD's energies favour large dipoles more than r²SCAN's do, so it probably exaggerates differences between layers. The slab's free faces can set its gap. The melt's height is fixed by an assumed volume for each oxide, which the added thickness mostly repeats.", "note": "This is one small glass. Its step scatters from glass to glass by 0.6 to 1.2 V, depending on the layer, so only the mean of many is a prediction. A state's shares are as our DFT code divides it among the atoms, and another division would give other shares.", "caution": "Some of these results are doubtful; see the notes after them.", "zero_of_the_shifts": "The blank only adds HfO₂ to HfO₂, which should shift nothing, yet its vacuum step lies 0.26 ± 0.05 V from that of the stack with no layer, for an unknown cause. So the zero of these shifts is unsure by about that much, and those from the blank were mostly more negative than the measured ones.", "threshold_shift_of_all_cells_V": {"mean": -0.387, "standard_error": 0.08, "cells": 128, "mean_from_the_stack_with_no_layer": -0.123}, "r2SCAN": {"vacuum_step_hafnia_less_silica_eV": -0.926, "slab_gap_eV": 4.22, "highest_filled_state_shares": {"O": 0.95, "Si": 0.0, "Hf": 0.04, "Tb": 0.01}, "lowest_empty_state_shares": {"O": 0.39, "Si": 0.0, "Hf": 0.61, "Tb": 0.0}, "threshold_shift_V": -0.896, "largest_force_left_eV_per_angstrom": 0.109, "dopants": {"Tb": {"effective_coordination_number": 5.79, "oxygen_bond_angstrom": 2.295, "share_of_its_oxygens_on_Si": 0.55, "share_of_its_oxygens_on_Hf": 0.55}}, "Si_O_Si_bridges": 41, "oxygens_on_one_Si": 15, "O_O_bonds": 0}, "structure_from_the_learned_potentials": {"cell_angstrom": [10.5, 10.5, 29.0], "elements": "O O Si O O O O O O Si Si Si Si O O Si O Si O O O Si Si O O Si O O Si O O O O Si O Si Si O O Si O O O O O O O O Si O O O Si O O O O Si Si Si Si O Si Si O O O O O Si O O Hf O O Hf O Hf Hf O O O Hf Hf O O Hf O Hf O Hf O O O Hf O Hf O O O O O Hf O O O O O O O O O O O O O O O O Hf O O Hf Hf O O O Hf O O Hf Hf O O O Hf O O Hf Hf O Hf Hf Hf Tb O O O O Tb O O Tb O Tb O Tb O Tb O Tb O Tb O", "tags": "11001001010010001110111011101010100111100110100101100101011000010011101021212121212121112222221211111221222211121111211111121122221122221221212211111111111111111111", "positions_angstrom": [[3.225, 9.067, 11.922], [4.367, 8.608, 9.712], [0.344, 5.976, 6.043], [9.718, 9.804, 5.232], [3.568, 4.19, 12.203], [4.152, 6.838, 7.73], [7.251, 0.693, 5.116], [8.067, 9.529, 11.983], [0.529, 8.757, 7.35], [7.693, 0.473, 12.682], [0.458, 9.596, 8.722], [3.5, 6.407, 6.303], [4.849, 5.123, 11.954], [6.832, 5.11, 6.593], [0.654, 3.058, 7.774], [5.507, 4.121, 6.461], [6.726, 10.478, 9.59], [9.446, 9.462, 11.074], [7.449, 4.984, 8.95], [6.113, 8.684, 7.735], [2.577, 2.216, 9.392], [6.084, 4.062, 9.293], [9.953, 7.585, 13.326], [4.323, 5.068, 5.846], [0.492, 3.095, 12.746], [0.327, 3.33, 14.333], [6.687, 6.299, 15.182], [5.189, 3.599, 7.969], [1.05, 2.085, 8.983], [5.562, 2.706, 5.589], [6.028, 4.728, 13.023], [8.28, 10.356, 7.319], [6.37, 1.065, 11.976], [6.818, 10.139, 8.002], [4.544, 0.043, 5.199], [3.33, 9.635, 10.396], [5.962, 4.932, 14.646], [3.315, 8.0, 14.167], [9.718, 8.91, 9.558], [5.759, 1.071, 5.753], [3.595, 9.379, 7.35], [5.557, 8.986, 13.252], [4.232, 0.575, 10.56], [9.48, 6.137, 6.972], [1.866, 9.505, 9.7], [8.721, 3.647, 7.323], [3.735, 7.748, 5.341], [10.438, 8.606, 12.043], [0.486, 8.895, 5.716], [0.362, 2.538, 10.443], [8.577, 6.876, 13.099], [1.92, 6.02, 6.52], [4.563, 8.34, 8.154], [6.188, 2.559, 9.965], [1.916, 9.595, 5.271], [5.338, 4.954, 10.41], [0.292, 7.362, 5.146], [4.272, 8.13, 12.882], [5.848, 1.059, 10.435], [8.717, 0.44, 5.848], [3.476, 9.358, 5.722], [0.119, 4.393, 5.564], [10.071, 3.192, 6.558], [10.372, 1.662, 11.831], [9.642, 1.796, 5.846], [0.574, 0.648, 8.346], [4.52, 6.711, 12.163], [1.207, 0.782, 12.276], [3.0, 0.47, 14.395], [8.234, 5.179, 7.46], [9.677, 0.518, 10.814], [5.866, 0.78, 7.349], [6.656, 5.874, 22.358], [9.384, 3.892, 14.848], [4.907, 6.987, 22.067], [6.727, 3.374, 17.473], [6.655, 4.501, 23.83], [4.748, 4.516, 19.707], [1.409, 3.21, 23.458], [6.6, 5.458, 20.286], [3.158, 4.501, 23.828], [7.433, 0.227, 19.418], [8.408, 8.46, 23.454], [1.894, 0.94, 16.017], [1.41, 9.715, 21.871], [1.73, 0.8, 18.12], [9.898, 4.793, 16.68], [3.719, 1.626, 16.578], [3.156, 5.874, 22.355], [3.157, 9.751, 23.83], [10.157, 0.627, 22.354], [10.157, 4.503, 23.83], [3.158, 2.06, 23.884], [6.658, 7.31, 23.882], [8.937, 1.434, 18.937], [1.409, 4.465, 21.874], [8.46, 4.704, 19.789], [9.101, 0.145, 17.23], [7.585, 2.974, 19.348], [2.984, 3.098, 19.699], [2.801, 8.385, 19.586], [8.406, 4.465, 21.875], [8.408, 3.21, 23.457], [5.897, 8.129, 18.731], [10.157, 2.062, 23.882], [3.156, 7.31, 23.88], [4.907, 1.738, 22.067], [10.157, 7.313, 23.882], [9.638, 8.763, 14.498], [0.048, 6.713, 16.577], [7.996, 8.381, 16.693], [8.406, 9.715, 21.87], [5.627, 9.146, 16.085], [10.236, 0.466, 20.209], [4.922, 10.423, 18.469], [3.192, 0.348, 20.276], [8.407, 6.989, 22.066], [3.067, 5.635, 20.088], [5.254, 2.751, 18.781], [3.708, 1.524, 18.588], [0.949, 4.614, 17.98], [5.477, 5.018, 17.897], [9.966, 8.725, 16.627], [6.657, 0.624, 22.357], [0.353, 1.826, 15.066], [8.271, 5.154, 17.805], [10.156, 9.753, 23.823], [1.408, 8.46, 23.454], [4.907, 9.712, 21.873], [1.409, 1.742, 22.067], [6.888, 9.84, 17.678], [1.202, 3.989, 19.872], [4.908, 4.463, 21.872], [6.658, 2.06, 23.883], [6.658, 9.751, 23.829], [4.908, 8.458, 23.456], [10.011, 3.049, 19.852], [8.407, 1.741, 22.066], [3.157, 0.624, 22.358], [1.357, 9.96, 19.646], [1.407, 6.99, 22.065], [4.596, 9.077, 19.86], [10.156, 5.875, 22.358], [4.908, 3.209, 23.456], [2.563, 2.481, 11.494], [6.665, 1.288, 16.734], [6.614, 3.622, 15.412], [3.086, 6.88, 16.972], [10.288, 5.67, 20.207], [8.55, 1.728, 15.415], [7.296, 0.24, 14.237], [0.886, 7.011, 13.699], [1.617, 9.411, 13.582], [8.948, 2.81, 17.227], [2.457, 6.12, 15.029], [0.384, 8.654, 18.482], [5.1, 0.41, 15.084], [1.19, 9.622, 15.843], [7.338, 8.222, 14.393], [8.958, 1.542, 12.858], [5.262, 6.955, 16.851], [4.445, 5.25, 15.115], [1.636, 6.805, 18.48], [1.34, 4.238, 15.168]]}, "structure_after_r2SCAN": {"cell_angstrom": [10.5, 10.5, 29.0], "elements": "O O Si O O O O O O Si Si Si Si O O Si O Si O O O Si Si O O Si O O Si O O O O Si O Si Si O O Si O O O O O O O O Si O O O Si O O O O Si Si Si Si O Si Si O O O O O Si O O Hf O O Hf O Hf Hf O O O Hf Hf O O Hf O Hf O Hf O O O Hf O Hf O O O O O Hf O O O O O O O O O O O O O O O O Hf O O Hf Hf O O O Hf O O Hf Hf O O O Hf O O Hf Hf O Hf Hf Hf Tb O O O O Tb O O Tb O Tb O Tb O Tb O Tb O Tb O", "tags": "11001001010010001110111011101010100111100110100101100101011000010011101021212121212121112222221211111221222211121111211111121122221122221221212211111111111111111111", "positions_angstrom": [[3.252, 9.025, 11.931], [4.367, 8.6, 9.71], [0.344, 5.976, 6.043], [9.718, 9.804, 5.232], [3.556, 4.197, 12.23], [4.152, 6.838, 7.73], [7.251, 0.693, 5.116], [8.085, 9.484, 11.958], [0.529, 8.757, 7.35], [7.717, 0.418, 12.672], [0.458, 9.596, 8.722], [3.5, 6.407, 6.303], [4.86, 5.096, 11.975], [6.832, 5.11, 6.593], [0.654, 3.058, 7.774], [5.507, 4.121, 6.461], [6.732, 10.473, 9.588], [9.473, 9.406, 11.064], [7.449, 4.978, 8.946], [6.113, 8.684, 7.735], [2.596, 2.211, 9.356], [6.087, 4.052, 9.3], [9.999, 7.505, 13.312], [4.323, 5.068, 5.846], [0.527, 3.032, 12.752], [0.367, 3.241, 14.34], [6.701, 6.213, 15.195], [5.189, 3.599, 7.969], [1.063, 2.078, 8.974], [5.562, 2.706, 5.589], [6.03, 4.659, 13.037], [8.28, 10.356, 7.319], [6.398, 1.037, 11.978], [6.818, 10.139, 8.002], [4.544, 0.043, 5.199], [3.329, 9.613, 10.412], [5.976, 4.843, 14.665], [3.34, 7.952, 14.183], [9.724, 8.875, 9.538], [5.759, 1.071, 5.753], [3.595, 9.379, 7.35], [5.584, 8.947, 13.288], [4.237, 0.558, 10.579], [9.48, 6.137, 6.972], [1.868, 9.496, 9.706], [8.721, 3.647, 7.323], [3.735, 7.748, 5.341], [10.453, 8.539, 12.028], [0.486, 8.895, 5.716], [0.385, 2.503, 10.444], [8.616, 6.805, 13.112], [1.92, 6.02, 6.52], [4.563, 8.34, 8.154], [6.189, 2.541, 9.964], [1.916, 9.595, 5.271], [5.342, 4.928, 10.424], [0.292, 7.362, 5.146], [4.299, 8.098, 12.902], [5.854, 1.043, 10.444], [8.717, 0.44, 5.848], [3.476, 9.358, 5.722], [0.119, 4.393, 5.564], [10.071, 3.192, 6.558], [10.413, 1.603, 11.828], [9.642, 1.796, 5.846], [0.574, 0.648, 8.346], [4.57, 6.691, 12.17], [1.258, 0.732, 12.267], [3.044, 0.417, 14.415], [8.234, 5.179, 7.46], [9.743, 0.456, 10.804], [5.866, 0.78, 7.349], [6.778, 5.747, 22.389], [9.422, 3.78, 14.866], [5.029, 6.861, 22.098], [6.814, 3.291, 17.495], [6.777, 4.374, 23.861], [4.855, 4.399, 19.743], [1.531, 3.084, 23.489], [6.719, 5.339, 20.321], [3.28, 4.374, 23.86], [7.526, 0.141, 19.461], [8.529, 8.334, 23.485], [1.975, 0.876, 16.041], [1.532, 9.589, 21.902], [1.824, 0.707, 18.153], [10.009, 4.667, 16.706], [3.808, 1.537, 16.613], [3.278, 5.747, 22.387], [3.278, 9.624, 23.861], [10.279, 0.501, 22.385], [10.279, 4.377, 23.862], [3.279, 1.934, 23.916], [6.779, 7.183, 23.914], [9.042, 1.332, 18.978], [1.53, 4.338, 21.905], [8.571, 4.598, 19.818], [9.187, 0.044, 17.272], [7.694, 2.881, 19.36], [3.096, 3.0, 19.729], [2.915, 8.298, 19.614], [8.527, 4.339, 21.906], [8.529, 3.083, 23.489], [6.006, 8.049, 18.769], [10.279, 1.935, 23.913], [3.278, 7.183, 23.912], [5.029, 1.612, 22.099], [10.279, 7.186, 23.913], [9.724, 8.685, 14.502], [0.155, 6.61, 16.608], [8.083, 8.289, 16.69], [8.527, 9.588, 21.901], [5.706, 9.076, 16.131], [10.342, 0.349, 20.243], [5.029, 10.338, 18.495], [3.307, 0.251, 20.307], [8.528, 6.863, 22.098], [3.185, 5.529, 20.125], [5.363, 2.646, 18.804], [3.809, 1.429, 18.617], [1.057, 4.477, 18.001], [5.584, 4.926, 17.94], [10.058, 8.625, 16.654], [6.779, 0.498, 22.388], [0.432, 1.732, 15.058], [8.391, 5.053, 17.84], [10.278, 9.627, 23.855], [1.53, 8.334, 23.485], [5.029, 9.585, 21.904], [1.53, 1.615, 22.098], [6.988, 9.752, 17.708], [1.305, 3.871, 19.902], [5.03, 4.336, 21.903], [6.78, 1.933, 23.915], [6.78, 9.624, 23.86], [5.03, 8.331, 23.487], [10.124, 2.931, 19.901], [8.529, 1.614, 22.097], [3.279, 0.498, 22.389], [1.462, 9.864, 19.668], [1.529, 6.863, 22.096], [4.702, 8.998, 19.888], [10.278, 5.749, 22.389], [5.03, 3.082, 23.487], [2.603, 2.451, 11.477], [6.757, 1.201, 16.76], [6.64, 3.532, 15.43], [3.147, 6.804, 17.015], [10.421, 5.558, 20.228], [8.631, 1.62, 15.439], [7.349, 0.162, 14.229], [0.928, 6.913, 13.666], [1.625, 9.363, 13.6], [9.061, 2.718, 17.264], [2.482, 6.062, 15.073], [0.47, 8.564, 18.512], [5.169, 0.342, 15.106], [1.253, 9.564, 15.873], [7.392, 8.145, 14.414], [8.995, 1.474, 12.84], [5.32, 6.882, 16.89], [4.461, 5.143, 15.145], [1.713, 6.701, 18.558], [1.36, 4.151, 15.197]]}, "notes_on_the_results": {"known_limit": "Where our DFT code holds a lanthanide's 4f shell in the core, it uses pslibrary's PAW files with an added f projector. That projector was set by agreement with VASP, so a repeat in VASP isn't wholly independent. "}, "run_times": ["melt and quench of 2 cells with the learned potential PET-MAD, 64 runs (164 atoms): 2,140 to 5,360 s each on 4 vCPUs (AMD EPYC, Intel Xeon).", "r²SCAN relaxation in our DFT code, 128 runs (164 atoms): 125 to 1,209 s each on 16 vCPUs (AMD EPYC, Intel Xeon).", "HSE06 single point in our DFT code, 4 runs (164 atoms): 485 to 1,834 s each on 16 vCPUs (AMD EPYC, Intel Xeon)."]}